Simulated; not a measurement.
{"formula": "BaLa2Se4", "space_group": "I-42d", "property": "orbital make-up of the electronic states", "method": {"name": "r²SCAN+rVV10, with Löwdin's projections of the states", "program": "our DFT code", "known_error": "In our tests on 61 crystals, our DFT code and VASP agreed within 0.05 eV on a centre and 1 point on a share nine times in ten, but another choice of orbitals often changes a share by 10 to 60% of itself, and typically moves a centre by 0.1 eV, or by 0.3 for an early metal's d and 0.7 for a metal's p."}, "notes": ["Our DFT code projects the states on free atoms' orbitals, made orthogonal by Löwdin's method, and our own script averages over energy, so counts and shares are approximate.", "A shell's centre is the mean energy of the middle 80% of its filled states, over all its element's atoms, and its marks are the means around their 10% and 90% points. Its count includes its share of the bonds, so a formally empty shell has one too.", "Energies are from the valence-band top, and states are counted down to −12 eV, or −17 for Ba 5p, La 5d and Se 4p. A shell may have gaps between its marks, so its centre is a mean and needn't be a level. Weight in a distant band can pull a mark far out, and the centre too.", "The shares of the highest filled and the lowest empty state are means over any states that are degenerate with them. Those within 0.3 eV can differ, since a flatter band nearby can outweigh that state.", "The rest of the states lies in shells that aren't named, such as most elements' outer s, or in no orbital, as between the atoms. Most metals' empty p shells aren't projected on, so their neighbours' counts and shares take in part of that weight.", "The empty d shell of Ba is projected on for the shares, and not for the counts.", "The d shells of Ba and La are wide enough to take in part of the neighbours' states, so their weight in the filled states can be too high.", "The f shell of La is empty in the free atom, so its count is mixed in from other states, and its weight in the filled states depends much on the projection.", "r²SCAN puts the empty f levels of La too low, so their share of the lowest empty states can be too high.", "These states are calculated without spin–orbit coupling, which would split Ba 5p and Se 4p.", "The remaining notes are on the crystal's structure and ground state.", "The gap in r²SCAN+rVV10 is typically 20 to 30% too narrow, by our tests."], "structure": {"cell": {"a": 9.277, "c": 9.211}, "sites": [["Ba", "4a", 0, 0, 0], ["La", "8d", 0.373, 0.25, 0.125], ["Se", "16e", 0.0775, 0.1694, 0.3107]], "relaxed_in": "r²SCAN+rVV10", "starting_structure": "a calculated one from the Materials Project"}, "values": {"filled_shells": {"Ba 5p": {"electrons_per_atom": 6.0, "centre_eV": -12.05, "lower_mark_eV": -12.8, "upper_mark_eV": -10.7}, "La 5d": {"electrons_per_atom": 1.8, "centre_eV": null, "lower_mark_eV": null, "upper_mark_eV": -0.8}, "La 4f": {"electrons_per_atom": 0.2, "centre_eV": -1.17, "lower_mark_eV": -3.6, "upper_mark_eV": -0.3}, "Se 4p": {"electrons_per_atom": 4.9, "centre_eV": -1.75, "lower_mark_eV": -3.1, "upper_mark_eV": -0.5}}, "shares_within_0.3_eV_of_the_valence_band_top_percent": {"Se 4p": 84, "La 5d": 5, "La 4f": 5, "Ba 5d": 3, "the rest": 3}, "shares_within_0.3_eV_of_the_conduction_band_bottom_percent": {"La 5d": 54, "La 4f": 25, "Ba 5d": 11, "Se 4p": 4, "the rest": 6}, "shares_of_the_highest_filled_state_percent": {"Se 4p": 84, "La 5d": 6, "La 4f": 6, "Ba 5d": 1, "the rest": 3}, "shares_of_the_lowest_empty_state_percent": {"La 5d": 41, "Ba 5d": 30, "La 4f": 20, "Se 4p": 3, "the rest": 6}}, "ground_state": {"method": "r²SCAN+rVV10", "program": "our DFT code", "energy_above_hull_meV_per_atom": 0, "magnetic_order": "none"}, "notes_on_the_results": {"notes": ["Part of La 5d lies far down, among the s bands, which pull its lower mark down to −11.0 eV, and can pull its centre too, which comes out at −2.77 eV, so neither is given as a value.", "The highest energy at which Ba 5p holds most of the states is −12.10 eV, with no empty range between that and the next filled states."]}, "run_times": {"this_property": ["Our DFT code, r²SCAN+rVV10 single point with density of states, 2 runs (14 atoms, 4×4×4 k-mesh, 9×9×9 k-mesh for the density of states): 60 to 74 s each on 16 vCPUs (AMD EPYC).", "Of these, the runs added for the analysis of the shells (methods run: r²SCAN+rVV10) used 16 vCPU-minutes.", "Of these, the runs added for the analysis of the band edges (methods run: r²SCAN+rVV10) used 20 vCPU-minutes.", "A calculation may also rest on runs that weren't added for it."]}}